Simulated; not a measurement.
{"formula": "Ag2MgGeTe4", "space_group": "I-42m", "property": "Seebeck coefficient against doping and temperature", "of": {"carriers": "electrons"}, "method": {"name": "Boltzmann equation at a constant relaxation time, on HSE06's bands with spin–orbit coupling, as our own script fitted them to its levels and r²SCAN's", "program": "The DFT code and BoltzTraP2 26.3.1", "known_error": "In our tests on 16 doped crystals with gaps under 1 eV in r²SCAN, it missed 66 measured coefficients by 20 μV/K in the median, and nine in ten by under 70."}, "notes": ["BoltzTraP2 interpolated the bands from 143 k-points that symmetry leaves distinct, and misses further points near the edges by about 1 meV.", "The undoped values hang on the gap, and the coefficient above all on the assumption that electrons and holes have the same relaxation time. At 300 and 600 K they hold only for a perfect crystal, since a real one's defects can outnumber so few carriers. At 300 K the coefficient can be tens of μV/K off, since the sums count no state over 18 kT from the Fermi level.", "Each mass is that of one parabolic band with as many electrons and the same conductivity or Seebeck coefficient. Those are of the electrons alone, and count the undoped crystal's own among them.", "The values without an axis are for grains of all orientations side by side.", "While one sign of carrier conducts, the coefficient depends on how the relaxation time changes with energy, and not on its length. The second set of values has scattering in proportion to the density of states, which in doped crystals missed measurements by more, nearly always falling short, and sometimes had the wrong sign.", "Doping only moves the Fermi level in the static crystal's bands, which is crude at 10²¹ per cm³. Phonon drag and polarons are left out, and whether the crystal can be so doped or so heated isn't calculated.", "The remaining notes are on the crystal's structure and ground state.", "The ground state's two gaps alone don't show whether spin–orbit coupling has inverted the bands.", "r²SCAN+rVV10 puts Cu's and Ag's filled d levels too high, so such a compound's gap is typically 0.6 to 1.1 eV too narrow, and can close.", "With spin–orbit coupling a gap in r²SCAN+rVV10 is usually too narrow, unless the bands are inverted, so it needn't be nearer the real one than the gap without."], "caution": "Some of these results are doubtful; see the notes after them.", "values": {"net_doping_per_cm3": [1e+18, 1e+19, 1e+20, 1e+21], "seebeck_coefficient_microvolt_per_K": {"300 K": [-248, -135, -78, -28], "600 K": [-437, -266, -143, -57], "900 K": [-312, -354, -198, -81]}, "seebeck_coefficient_with_scattering_by_density_of_states_microvolt_per_K": {"300 K": [-162, -11, 4, 4], "600 K": [-287, -106, 7, 2], "900 K": [-307, -189, -35, 2]}, "seebeck_coefficient_by_axis_microvolt_per_K": {"a": {"300 K": [-250, -140, -84, -30], "600 K": [-447, -277, -154, -61], "900 K": [-340, -368, -210, -85]}, "c": {"300 K": [-246, -124, -60, -14], "600 K": [-410, -236, -108, -34], "900 K": [-231, -311, -154, -51]}}, "conductivity_over_relaxation_time_1e18_per_ohm_m_s": {"300 K": [0.19, 1.4, 7.8, 34], "600 K": [0.11, 0.97, 6.7, 33], "900 K": [0.13, 0.69, 5.5, 31]}, "conductivity_over_relaxation_time_by_axis_1e18_per_ohm_m_s": {"a": {"300 K": [0.2, 1.5, 8.8, 45], "600 K": [0.12, 1.1, 7.7, 43], "900 K": [0.14, 0.78, 6.5, 41]}, "c": {"300 K": [0.18, 1.3, 5.9, 12], "600 K": [0.094, 0.81, 4.6, 12], "900 K": [0.097, 0.49, 3.5, 12]}}, "undoped_seebeck_coefficient_microvolt_per_K": {"300 K": -572, "600 K": -238, "900 K": -100}, "undoped_seebeck_coefficient_with_scattering_by_density_of_states_microvolt_per_K": {"300 K": -931, "600 K": -461, "900 K": -279}, "undoped_seebeck_coefficient_by_axis_microvolt_per_K": {"a": {"300 K": -536, "600 K": -258, "900 K": -137}, "c": {"300 K": -654, "600 K": -192, "900 K": -2}}, "undoped_conductivity_over_relaxation_time_1e18_per_ohm_m_s": {"300 K": 5.6e-06, "600 K": 0.0065, "900 K": 0.098}, "undoped_conductivity_over_relaxation_time_by_axis_1e18_per_ohm_m_s": {"a": {"300 K": 5.9e-06, "600 K": 0.0069, "900 K": 0.11}, "c": {"300 K": 5.1e-06, "600 K": 0.0057, "900 K": 0.08}}, "undoped_carriers_of_each_sign_per_cm3": {"300 K": 21000000000000.0, "600 K": 4e+16, "900 K": 8.5e+17}, "fermi_level_above_the_conduction_band_bottom_eV": {"300 K": [0.0, 0.09, 0.21, 0.45], "600 K": [-0.1, 0.03, 0.18, 0.43], "900 K": [-0.22, -0.07, 0.13, 0.41]}, "conductivity_mass_in_electron_masses": {"300 K": [0.15, 0.2, 0.36, 0.83], "600 K": [0.26, 0.29, 0.42, 0.86], "900 K": [0.4, 0.42, 0.51, 0.91]}, "seebeck_mass_in_electron_masses": {"300 K": [0.14, 0.24, 0.58, 0.93], "600 K": [0.32, 0.39, 0.62, 0.97], "900 K": [0.52, 0.55, 0.68, 0.94]}, "highest_power_factor_over_relaxation_time_1e10_W_per_m_K2_s": {"300 K": 4.8, "600 K": 14, "900 K": 25}, "doping_at_that_power_factor_per_cm3": {"300 K": 8e+19, "600 K": 2e+20, "900 K": 3e+20}, "seebeck_coefficient_at_that_power_factor_microvolt_per_K": {"300 K": -85, "600 K": -120, "900 K": -138}, "with_a_coefficient_of_at_least_100_microvolt_per_K": {"highest_power_factor_over_relaxation_time_1e10_W_per_m_K2_s": {"300 K": 4.6}, "doping_at_that_power_factor_per_cm3": {"300 K": 5e+19}, "seebeck_coefficient_at_that_power_factor_microvolt_per_K": {"300 K": -101}}, "gap_of_these_bands_eV": 0.6}, "structure": {"cell": {"a": 6.314, "c": 12.623}, "sites": [["Ag", "4d", 0, 0.5, 0.25], ["Mg", "2a", 0, 0, 0], ["Ge", "2b", 0, 0, 0.5], ["Te", "8i", 0.2353, 0.2353, 0.3769]], "relaxed_in": "r²SCAN+rVV10", "starting_structure": "a calculated one, made by putting other elements into a structure from the Materials Project or the Crystallography Open Database and relaxing it with the learned potential PET-OMat"}, "ground_state": {"method": "r²SCAN+rVV10", "program": "dft", "energy_above_hull_meV_per_atom": 37, "magnetic_order": "none"}, "notes_on_the_results": {"notes": ["The bands are r²SCAN's, corrected by a fit to HSE06's own levels at 35 k-points. Near the edges the fit misses a point that is left out of it by about 3 meV, on average.", "The bands have a gap of 0.60 eV, against a gap of 0.18 eV in r²SCAN with spin–orbit coupling. HSE06 was made self-consistent on a thin k-mesh, which can widen a narrow gap by about 0.05 eV.", "Within 0.3 eV of their bottom, the conduction bands have minima at Γ (one valley) and at the zone-boundary point k = (0.5, 0.5, 0) (2 valleys, 0.13 eV higher). Here k is in the reciprocal axes of the conventional cell. Valleys with a barrier of under 15 meV between them count as one.", "The undoped crystal's own electrons and holes change the coefficient by 10 μV/K or more up to 10¹⁸ per cm³ at 900 K, and the second set's often at heavier doping and lower temperature too. Those values hang on the gap, and on giving electrons and holes the same relaxation time.", "The highest power factor is sought among the dopings of 10¹⁷ to 10²¹ per cm³ that give the coefficient the carriers' own sign, and leave the Fermi level within 0.5 eV of the gap. At 300 K its coefficient is under 100 μV/K in size, so the carriers' own conduction of heat would leave a poor thermoelectric."]}, "run_times": {"this_property": ["r²SCAN single point, 2 runs (8 atoms): 5 s (36 k-points) and 12 s (147 k-points) on 4 vCPUs.", "r²SCAN single point with band energies, 3 runs (8 atoms, 5×5×5 k-mesh): from 13 s (bands at 3 k-points) to 15 s (bands at 61 k-points) on 4 vCPUs, summing to 42 s.", "r²SCAN+SOC single point with band energies, 5 runs (8 atoms, 75 k-points): from 14 s (bands at 9 k-points) to 38 s (bands at 87 k-points) on 16 vCPUs (AMD EPYC), summing to 2.1 min.", "r²SCAN+SOC single point with band energies (8 atoms, 75 k-points, bands at 5 k-points): 40 s on 4 vCPUs (AMD EPYC).", "Gaussian-process model of a hybrid's correction to the bands, 3 runs: 1 to 2 s each on 4 vCPUs (AMD EPYC), summing to 5 s.", "HSE06+SOC single point with band energies, 2 runs (8 atoms, 16 k-points, light settings): 3.9 min (bands at 12 k-points) and 4.8 min (bands at 18 k-points) on 16 vCPUs (AMD EPYC).", "BoltzTraP2, band interpolation and Boltzmann transport (8 atoms, 8 bands, 143 irreducible k-points): 8 s on 4 vCPUs (AMD EPYC).", "BoltzTraP2, band interpolation and search for valleys (8 atoms, 8 bands, 143 irreducible k-points): 9 s on 4 vCPUs (AMD EPYC).", "Together these used 3.0 vCPU-hours."]}}